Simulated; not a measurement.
{"formula": "Cu2MnBr4", "space_group": "I-42m", "property": "relaxed structure and formation energy", "method": {"name": "r²SCAN+U+rVV10 (U = 1.7 eV on Mn)", "program": "dft", "known_error": "On oxides and halides with a U in our tests, it missed measured formation enthalpies by 0.03 eV per atom and volumes by 2% on average. Its competing phases and elements may have used any of our builds. Put on one zero, their energies agreed within 0.13 meV per atom in nine of ten, but about one magnetic run in fifty ended in another state."}, "notes": ["A learned potential took the relaxation's first steps, and DFT finished it. No distortion of lower symmetry was looked for, except any that an order of spins or orbitals brings, so the crystal may be unstable against one.", "The hull is built from a list of measured and predicted phases of these elements, in the same method. Most of those were relaxed by a learned potential and then loosely by DFT, which in a few left the potential's cell as it was.", "The energies of the metals with a U, and of O₂, F₂ and Cl₂, each have a shift that is fitted to measured formation enthalpies.", "The formation energy is relative to fcc Cu, Mn's fitted energy and solid Br₂.", "r²SCAN binds monovalent Cu in halides too weakly against divalent Cu and the metal, by 0.3 to 0.5 eV for each Cu atom in our tests against measurement. So it makes the real CuCl, CuBr and CuI unstable, and halides with less Cu too stable.", "In our tests on five chlorides and bromides, the gap in r²SCAN with a U was up to 1.5 eV too narrow.", "r²SCAN+U+rVV10 can choose the wrong magnetic order, or give one to a crystal that really has none."], "caution": "Some of these results are doubtful; see the notes after them.", "structure": {"cell": {"a": 5.631, "c": 11.144}, "sites": [["Cu", "4d", 0, 0.5, 0.25], ["Mn", "2a", 0, 0, 0], ["Br", "8i", 0.2352, 0.2352, 0.3757]], "relaxed_in": "r²SCAN+U+rVV10 (U = 1.7 eV on Mn)", "before_relaxation": {"source": "a calculated one, made by putting other elements into a structure from the Materials Project or the Crystallography Open Database and relaxing it with the learned potential PET-OMat", "space_group": "I-42m", "cell": {"a": 5.766, "c": 11.297}, "sites": [["Cu", "4d", 0, 0.5, 0.25], ["Mn", "2a", 0, 0, 0], ["Br", "8i", 0.2466, 0.2466, 0.3736]]}}, "values": {"formation_energy_eV_per_atom": -0.678, "energy_above_hull_meV_per_atom": 64, "band_gap_eV": 1.59, "gap_is_direct": true, "least_direct_gap_eV": 1.59, "density_g_per_cm3": 4.71, "volume_Å3_per_atom": 25.24, "magnetic_order": "ferromagnetic", "kind_of_order_is_decided_in_this_method": false, "net_moment_μB_per_formula_unit": 5.0, "dimensions_of_bonding": 3, "is_polar": false, "nearest_neighbours_Å": {"Cu–Br": 2.44, "Mn–Br": 2.52}, "neighbours": {"Cu": "4 Br at 2.44 Å [CuBr₄ tetrahedron]", "Mn": "4 Br at 2.52 Å [MnBr₄ tetrahedron]", "Br": "2 Cu at 2.44 Å and 1 Mn at 2.52 Å"}, "shortest_distances_of_other_pairs_Å": {"Cu–Mn": 3.96, "Cu–Cu": 3.98}, "lowest_mixture_of_other_formulas": [{"formula": "Cu3Br4", "space_group": "P-43m", "share_of_atoms": 0.5, "formation_energy_eV_per_atom": -0.405, "structure_is_from": "OQMD"}, {"formula": "MnBr2", "space_group": "P-3m1", "share_of_atoms": 0.429, "formation_energy_eV_per_atom": -1.259, "structure_is_from": "the Materials Project"}, {"formula": "Cu", "share_of_atoms": 0.071}], "energy_above_that_mixture_meV_per_atom": 64}, "notes_on_the_results": {"notes": ["Another state ties with parallel spins, which are shown by convention.", "The lowest orders that were compared lie within 1 meV per magnetic atom of each other, so in this method the crystal would order only below about 10 K, if at all, unless other pairs of spins couple more strongly.", "Through its 4 Br, Cu shares corners with 4 Cu (Cu–Br–Cu 110°) and 4 Mn. Through its 4 Br, Mn shares corners with 8 Cu.", "Another structure of this formula, one built by analogy in space group Amm2, lies 2 meV per atom above the crystal, which counts as a tie, and its volume is about 6% smaller.", "The magnetic order is undecided, since the lowest states are too close to rank with confidence.", "The gap depends on the order: in r²SCAN+U+rVV10 and on the same k-points, another state, with opposed spins and no net moment, has a gap that is 0.24 eV wider.", "Occupations of the d shells' natural orbitals, out of 1 for each spin, with U = 1.7 eV on Mn: Mn, majority 1.00 × 5 and minority 0.09, 0.08 × 2, 0.03 × 2.", "The band gap is direct, at Γ. Both edges of the gap belong to the majority spin."]}, "run_times": {"relaxation_and_ground_state": ["r²SCAN+U+rVV10 single point, 9 runs (spin-polarised): from 11 s (7 atoms, 4×4×4 k-mesh, light settings) to 29 s (14 atoms, 32 k-points, light settings) on 4 vCPUs (Intel Xeon), summing to 3.0 min.", "r²SCAN+U+rVV10 single point (14 atoms, 128 k-points, spin-polarised): 16 s on 16 vCPUs (Intel Xeon).", "r²SCAN+U+rVV10 relaxation (7 atoms, 75 k-points, spin-polarised, 6 steps): 31 s on 4 vCPUs (Intel Xeon).", "r²SCAN+U+rVV10 single point with band energies (7 atoms, 256 k-points, bands at 38 k-points, spin-polarised): 39 s on 16 vCPUs (Intel Xeon).", "r²SCAN+U+rVV10 single point with band energies (7 atoms, 256 k-points, bands at 3 k-points, spin-polarised): 28 s on 4 vCPUs (Intel Xeon).", "Together these used 31 vCPU-minutes."]}}